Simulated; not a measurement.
{"formula": "Ag2In2Se3S", "space_group": "C2", "property": "point defect", "of": {"defect": "Ag vacancy"}, "method": {"name": "DD-RSH-CAM supercell at one k-point, with the atoms held where r²SCAN+rVV10 left them after a search in PBEsol, and corrected for its size", "program": "VASP 6.6.1, with our DFT code for the band gap and the permittivities, and pydefect 0.10.1 for the correction", "known_error": "This sort of defect wasn't checked systematically, but donors' levels deeper than 0.1 eV were 0.4 eV from measured ones on average, and anion vacancies' 0.2 eV."}, "notes": ["Charges from +1 to −1 were calculated, in a supercell of 48 atoms whose images lie 11.3 Å apart. There, at one mean-value k-point, away from Γ, VASP relaxed six defect structures with PBEsol, and then, with r²SCAN+rVV10, the best at each charge that the defect held. A relaxation stops, often at its first step in the second functional, once it is predicted to gain under 4 meV more in the first or 8 meV in the second, and that gain is counted. One that runs out of steps may have up to 50 meV left. The size correction (after Kumagai and Oba) uses a static permittivity of 10.5 to 11.5 by axis.", "A shallow level's depth isn't the hybrid's own, since the model takes its mass and permittivity from the study in r²SCAN.", "The remaining notes are on the crystal's structure and ground state.", "r²SCAN+rVV10 puts Cu's and Ag's filled d levels too high, so such a compound's gap is typically 0.6 to 1.1 eV too narrow, and can close."], "caution": "Some of these results are doubtful; see the notes after them.", "structure": {"cell": {"a": 13.032, "b": 6.131, "c": 5.966, "beta": 117.44}, "sites": [["Ag", "4c", 0.1118, 0, 0.8065], ["In", "4c", 0.1266, 0.5084, 0.3721], ["Se", "2a", 0, 0.7637, 0], ["Se", "4c", 0.2403, 0.2386, 0.2365], ["S", "2b", 0, 0.292, 0.5]], "relaxed_in": "r²SCAN+rVV10", "starting_structure": "a calculated one, made by putting other elements into a structure from the Materials Project or the Crystallography Open Database and relaxing it with the learned potential PET-OMat"}, "values": {"host_band_gap_eV": 1.55, "stable_charges": [0, -1], "transition_levels": [{"charges": "0/-1", "above_valence_band_eV": 0.04, "below_conduction_band_eV": 1.5, "kind": "shallow acceptor"}]}, "ground_state": {"method": "r²SCAN+rVV10", "program": "our DFT code", "energy_above_hull_meV_per_atom": 2, "magnetic_order": "none"}, "notes_on_the_results": {"notes": ["VASP then ran DD-RSH-CAM on two of the defect's structures and on the perfect cell, with the atoms held. Those are the states that were stable in r²SCAN or might become so, and the hybrid hasn't tested any other charge. The valence-band top is the perfect cell's highest level, moved by r²SCAN's step from its k-point to the true top, and the gap of 1.5 eV is DD-RSH-CAM's by our DFT code. DD-RSH-CAM's share of exact exchange falls from 100% at short range to 13% at long range, which is the inverse of the crystal's electronic permittivity, and is half way between at 0.4 Å.", "As the Fermi level rises through the gap, the defect's charge goes from 0 to −1. (0/−1) is shallow: no deeper state of its hole was found, and a hydrogen-like model with a calculated band mass of 0.39 free-electron masses binds it by roughly 0.045 eV. No positive state was found to be stable in the gap.", "Counting from the valence-band top, the study from r²SCAN+rVV10's energies, in HSE06's gap of 1.2 eV, has (0/−1) shallow, about 0.045 eV from the valence-band top by a hydrogen-like model.", "At a charge of −1, its nearest S (at first 2.49 Å away) moves about 0.2 Å inwards, and its 3 nearest Se (at first 2.61 to 2.75 Å away) move about 0.25 Å inwards.", "In DD-RSH-CAM some of the charge is in a band at a charge of 0, so that state is left out.", "These further numbers aren't settled. A state at a charge of 0 isn't counted, since some of the charge is in a band. If it is counted, then by DD-RSH-CAM's own states, at 0 and −1, (0/−1) lies 0.28 eV above the valence-band top. The energy of so spread a hole depends on the cell. At its one k-point, the perfect crystal's highest filled level lies 0.25 eV below the valence-band top, and the hole gains up to 0.22 eV by exchange with itself."]}, "run_times": {"this_property": ["Our DFT code, r²SCAN DFPT permittivity and Born charges with their ground state (8 atoms, 200 k-points, further k-points of its own for the field's response): 90 s on 16 vCPUs (AMD EPYC).", "Our DFT code, RPA@r²SCAN dielectric matrix at one q-point with its ground state (8 atoms, 4 k-points, 883 empty bands, 150 eV screening cutoff): 19 s on 16 vCPUs (AMD EPYC).", "Our DFT code, DD-RSH-CAM single point (8 atoms, 75 k-points): 88 s on 16 vCPUs (AMD EPYC).", "Our DFT code, r²SCAN single point, 2 runs (8 atoms): 6 s (50 k-points) and 24 s (200 k-points) on 4 vCPUs (AMD EPYC).", "Our DFT code, r²SCAN single point with band energies (8 atoms, 135 k-points, bands at 179 k-points): 15 s on 16 vCPUs (AMD EPYC).", "Our DFT code, r²SCAN single point with band energies, 2 runs (8 atoms): 18 s (135 k-points, bands at 5 k-points) and 23 s (5×5×5 k-mesh, bands at 4 k-points) on 4 vCPUs (AMD EPYC).", "Our DFT code, HSE06 single point (8 atoms, 75 k-points): 78 s on 16 vCPUs (AMD EPYC).", "Our DFT code, r²SCAN DFPT Γ-point phonons, permittivity and Born charges with their ground state (8 atoms, 200 k-points, further k-points of its own for the field's response): 2.3 min on 16 vCPUs (AMD EPYC).", "pydefect, finite-size charge corrections, 6 runs: 2 to 3 s each on 4 vCPUs (AMD EPYC), summing to 16 s.", "Its runs, timed or not, include those on the perfect crystal, and the semilocal search for the defect's structures."]}}